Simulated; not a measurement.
{"formula": "SrCF", "space_group": "C2/m", "property": "point defect", "of": {"defect": "Sr vacancy"}, "method": {"name": "HSE06 supercell at one k-point, with the atoms held where r²SCAN left them after a search in PBEsol, and corrected for its size", "program": "VASP 6.6.1, with our DFT code for the band gap and the permittivities, and pydefect 0.10.1 for the correction"}, "notes": ["Charges from +2 to −2 were calculated, in a supercell of 48 atoms whose images lie 9.7 Å apart. There, at one mean-value k-point, away from Γ, VASP relaxed 17 defect structures with PBEsol, and then, with r²SCAN, the best at each charge that the defect held. A relaxation stops, often at its first step in the second functional, once it is predicted to gain under 4 meV more in the first or 8 meV in the second, and that gain is counted. One that runs out of steps may have up to 50 meV left. The size correction (after Kumagai and Oba) uses a static permittivity of 7.3 to 7.4 by axis.", "Only the nearest neighbours are listed, so longer bonds may be left out.", "The remaining notes are on the crystal's structure and ground state.", "The gap in r²SCAN is typically 20 to 30% too narrow, by our tests."], "caution": "Some of these results are doubtful; see the notes after them.", "values": {"host_band_gap_eV": 5.02, "stable_charges": [2, 0, -2], "further_charges_may_be_stable": true, "transition_levels": [{"charges": "+2/0", "above_valence_band_eV": 2.77, "below_conduction_band_eV": 2.25}, {"charges": "0/-2", "above_valence_band_eV": 3.9, "below_conduction_band_eV": 1.12}]}, "structure": {"cell": {"a": 7.198, "b": 4.097, "c": 7.235, "beta": 95.52}, "sites": [["Sr", "4i", 0.1469, 0, 0.2676], ["C", "4i", 0.453, 0, 0.0682], ["F", "4i", 0.1775, 0, 0.613]], "relaxed_in": "r²SCAN", "starting_structure": "a calculated one from the Alexandria database"}, "ground_state": {"method": "r²SCAN", "program": "our DFT code", "energy_above_hull_meV_per_atom": 16, "magnetic_order": "none"}, "notes_on_the_results": {"notes": ["VASP then ran HSE06 on five of the defect's structures and on the perfect cell, with the atoms held. Those are the states that were stable in r²SCAN or might become so, and the hybrid hasn't tested any other charge. The valence-band top is the perfect cell's highest level, moved by r²SCAN's step from its k-point to the true top, and the gap of 5.0 eV is HSE06's by our DFT code.", "As the Fermi level rises through the gap, the defect's charge goes from +2 to 0, then −2. (+2/0) lies 2.77 eV above the valence-band top and 2.25 eV below the conduction-band bottom. It takes more than one electron at once (negative U), and there the charge +1 lies 0.57 eV higher. (0/−2) lies 3.90 eV above the valence-band top and 1.12 eV below the conduction-band bottom. It takes more than one electron at once (negative U), and there the charge −1 lies 0.47 eV higher.", "Counting from the valence-band top, the study from r²SCAN's energies, in the same gap, has (+2/0) at 2.72 eV; (0/−2) at 3.85 eV.", "At a charge of 0, one C atom nearby moves 1.3 Å towards the site, and then has 2 C at 1.25 to 1.37 Å, while 3 other C atoms move 0.8 to 1.1 Å. At a charge of −2, its 4 nearest F (at first 2.49 to 2.57 Å away) move by 0.2 to 0.4 Å outwards, and its 3 nearest C (at first 2.75 to 2.80 Å away) move by 0.2 to 0.4 Å outwards. At a charge of +2, one C atom nearby moves 1.3 Å, and then has 2 C at 1.25 to 1.37 Å, while 5 other C atoms move 0.9 to 1.2 Å, and 4 atoms have between them formed 2 C–C bonds of 1.37 Å.", "At a charge of +2 and 0 at least one starting structure didn't settle, or rearranged the whole cell, and is left out.", "The study in r²SCAN has these doubts, which the hybrid hasn't tested. Two or more of the vacancy's holes can bond the anions around it in many ways, and the search began from few of those. In our tests on cations' vacancies a wider one lowered some states by over 1 eV, and changed the stable charges of 25 of 38, mostly by adding a positive one low in the gap. So at the charges that hold that many holes the energy may be too high, and a stable charge or a level may be missing or wrong.", "HSE06 often makes so wide a gap too narrow, by a few tenths of an eV or, in the widest, by over 2 eV, so levels may lie further from one edge or both than is given, and one just inside the true gap may be missed."], "on_the_method": {"known_error": "This sort of defect wasn't checked systematically, but donors' levels deeper than 0.1 eV were 0.3 eV from measured ones on average, and anion vacancies' 0.5 eV."}}, "run_times": {"this_property": ["Our DFT code, r²SCAN single point (6 atoms, 96 k-points): 5 s on 4 vCPUs (AMD EPYC).", "Our DFT code, HSE06 single point with band energies (6 atoms, 50 k-points, bands at 2 k-points): 14 s on 16 vCPUs (AMD EPYC).", "Our DFT code, r²SCAN single point with band energies (6 atoms, 192 k-points, bands at 4 k-points): 7 s on 4 vCPUs (AMD EPYC).", "Our DFT code, r²SCAN DFPT Γ-point phonons, permittivity and Born charges with their ground state (6 atoms, 96 k-points, further k-points of its own for the field's response): 11 s on 16 vCPUs (AMD EPYC).", "pydefect, finite-size charge corrections, 24 runs: 2 to 4 s each on 4 vCPUs, summing to 58 s.", "Its runs, timed or not, include those on the perfect crystal, and the semilocal search for the defect's structures."]}}